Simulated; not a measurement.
{"formula": "KLiHgS2", "space_group": "I-4m2", "property": "effective masses", "method": {"name": "r²SCAN without spin–orbit coupling or phonons, as the bare bands' conductivity masses, averaged over each edge's carriers at 300 K", "program": "The DFT code and BoltzTraP2 26.3.1", "known_error": "In our tests against HSE06 with spin–orbit coupling, r²SCAN's mean masses were 8% off for the electrons of 12 semiconductors and 13% off for the holes of nine, which were mostly too light."}, "notes": ["A carrier's mass is the harmonic mean over directions.", "The distance to the next band is the least at one k-point, among the states within 0.1 eV of the edge.", "The remaining notes are on the crystal's structure and ground state.", "The gap in r²SCAN is typically 20 to 30% too narrow, by our tests."], "values": {"electron_mass_mₑ": 0.25, "electron_masses_by_direction_mₑ": {"in the ab plane": 0.26, "along c": 0.23}, "electron_density_of_states_mass_mₑ": 0.24, "effective_density_of_conduction_states_at_300_K_per_cm3": 2.9e+18, "conduction_bottom_at": "Γ", "distance_to_the_next_conduction_band_eV": 2.49, "hole_mass_mₑ": 0.76, "hole_masses_by_direction_mₑ": {"in the ab plane": 2.4, "along c": 0.32}, "hole_density_of_states_mass_mₑ": 1.2, "effective_density_of_valence_states_at_300_K_per_cm3": 3.4e+19, "valence_top_at": "Γ", "distance_to_the_next_valence_band_eV": 0.09}, "structure": {"cell": {"a": 4.151, "c": 13.565}, "sites": [["K", "2a", 0, 0, 0], ["Li", "2c", 0, 0.5, 0.25], ["Hg", "2d", 0, 0.5, 0.75], ["S", "4e", 0, 0, 0.3615]], "relaxed_in": "r²SCAN", "starting_structure": "a calculated one, made by putting other elements into a structure from the Materials Project or the Crystallography Open Database and relaxing it with the learned potential PET-OMat"}, "ground_state": {"method": "r²SCAN", "program": "dft", "energy_above_hull_meV_per_atom": 23, "magnetic_order": "none"}, "run_times": {"this_property": ["r²SCAN single point with band energies, 6 runs (5 atoms, 72 k-points): from 8 s (bands at 99 k-points) to 14 s (bands at 254 k-points) on 4 vCPUs (Intel Xeon), summing to 64 s.", "BoltzTraP2, band interpolation and Boltzmann transport (5 atoms, 4 bands, 536 irreducible k-points): 43 s on 4 vCPUs (Intel Xeon).", "Together these used 7.1 vCPU-minutes."]}}